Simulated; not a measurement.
{"formula": "NbNiAu", "space_group": "P-6m2", "property": "Bader charges", "method": {"name": "r²SCAN, with Bader's analysis of the density", "program": "our DFT code", "known_error": "In our tests on over 100 crystals, our DFT code's and VASP's mean charges of an element differed by 0.01 e in the median, and by about 0.3 e at most, in perchlorates, where our DFT code's match a calculation with all the electrons."}, "notes": ["A Bader charge is not an oxidation state: in a salt it's usually smaller, and in an alloy it also counts how the atoms share the space.", "Our own script averages the atoms' charges, and gives any maximum of the density on a bond between two like atoms of a non-metal or metalloid to those atoms.", "Electrons between the atoms, as in an electride, count as an atom's unless the density has a maximum there.", "The values leave out spin–orbit coupling."], "structure": {"cell": {"a": 4.386, "c": 2.708}, "sites": [["Nb", "1a", 0, 0, 0], ["Ni", "1d", "1/3", "2/3", 0.5], ["Au", "1f", "2/3", "1/3", 0.5]], "relaxed_in": "r²SCAN", "starting_structure": "a calculated one from the Alexandria database"}, "values": {"mean_charges_e": {"Nb": 1.18, "Ni": -0.27, "Au": -0.9}, "mean_basin_volumes_Å3": {"Nb": 13.7, "Ni": 13.0, "Au": 18.5}}, "ground_state": {"method": "r²SCAN", "program": "our DFT code", "energy_above_hull_meV_per_atom": 99, "magnetic_order": "none", "kind_of_order_is_decided_in_this_method": false}, "run_times": {"this_property": ["Our DFT code, r²SCAN single point with Bader charges (3 atoms, 5,400 k-points): 22 s on 4 vCPUs (Intel Xeon)."]}}